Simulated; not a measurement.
{"formula": "In2CrF6", "space_group": "P-1", "property": "refractive index and optical absorption", "method": {"name": "r²SCAN+U by independent particles, moved to HSE06's gap, without excitons, local fields, phonons or spin–orbit coupling", "program": "dft", "known_error": "We have no test on magnets, and in our tests on 54 other crystals with direct gaps over 1.2 eV, it missed the refractive index measured below the gap by 3% on average."}, "notes": ["In a magnet one shift for all transitions is crude, and those within an ion's own shell, which colour many such crystals, are missing.", "Spin–orbit coupling, which is left out, may change the gap and this spectrum.", "The onsets share the error of HSE06's gap. In our tests on 44 magnetic insulators of 3d metals, HSE06 missed the measured gap, mostly an edge of absorption, by 0.7 eV on average, and was usually too wide.", "The remaining notes are on the crystal's structure and ground state.", "In our tests on five chlorides and bromides, the gap in r²SCAN with a U was up to 1.5 eV too narrow. We have tested no fluoride, whose gap may be several eV too narrow.", "r²SCAN+U can choose the wrong magnetic order, or give one to a crystal that really has none."], "values": {"refractive_index_at_long_wavelengths": 1.74, "electronic_permittivity": 3.03, "refractive_index_at_589_nm": 1.8, "refractive_index_at_589_nm_by_polarisation": {"at 33° from b": 1.7, "at 57° from a": 1.74, "at 32° from c": 1.94}, "birefringence_at_long_wavelengths": 0.178, "birefringence_at_589_nm": 0.237, "abbe_number": 15, "onset_of_direct_absorption_at_1_per_μm_eV": 2.93, "onset_above_band_gap_eV": 0.09, "onset_of_direct_absorption_at_10_per_μm_eV": 4.91, "direct_absorption_at_589_nm_per_μm": 0, "efficiency_of_an_ideal_solar_cell_0.5_μm_thick_by_direct_absorption_percent": 5.2}, "structure": {"cell": {"a": 5.016, "b": 5.027, "c": 5.645, "alpha": 74.39, "beta": 66.84, "gamma": 85.98}, "sites": [["In", "2i", 0.3915, 0.4189, 0.3446], ["Cr", "1a", 0, 0, 0], ["F", "2i", 0.042, 0.7626, 0.338], ["F", "2i", 0.2482, 0.3769, 0.0551], ["F", "2i", 0.3924, 0.9431, 0.7628]], "relaxed_in": "r²SCAN+U (U = 1 eV on Cr)", "starting_structure": "a calculated one from the Alexandria database"}, "ground_state": {"method": "r²SCAN+U", "program": "dft", "energy_above_hull_meV_per_atom": 32, "magnetic_order": "antiferromagnetic"}, "notes_on_the_results": {"notes": ["Every transition is moved up by 1.20 eV, which makes the least direct gap 2.90 eV, as in HSE06. The band gap in HSE06 is 2.84 eV, and without phonons nothing is absorbed between the two.", "The transition across r²SCAN+U's least direct gap is weak: its Kane energy 2|p|²/m is 0.13 eV, as a mean over polarisations. The first transition at that point whose mean Kane energy is 1 eV or more lies 2.21 eV higher.", "Some polarisation reaches 1 per μm at 2.90 eV, and at 4.14 eV all of them do, a spread of 1.24 eV. The first polarisation lies at 18° from b and the last at 42° from a, 71° apart.", "Up to 10 eV, the mean ε₂, smoothed, has peaks of 0.73 at 3.5 eV, 2.7 at 5.2 eV, 2.5 at 7.4 eV and 2.4 at 8.6 eV.", "Sunlight (AM1.5G) offers 2.8 mA/cm² above the band gap of 2.84 eV, of which a film 500 nm thick on a mirror, with no reflection at its front, absorbs 2.2 by direct transitions. With only the radiative loss of a perfect absorber with that gap, a film's efficiency would be 5.2%."]}, "run_times": {"this_property": ["HSE06 single point with band energies (18 atoms, 32 k-points, bands at 4 k-points, spin-polarised): 49 s on 16 vCPUs (AMD EPYC).", "r²SCAN+U single point with independent-particle optics, 2 runs (18 atoms, 168 k-points, spin-polarised): 61 s (1 k-point for the optics, 36 empty bands) and 21 min (65 empty bands) on 16 vCPUs (AMD EPYC).", "Together these used 6.1 vCPU-hours."]}}